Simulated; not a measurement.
{"formula": "HfAu2", "space_group": "I4/mmm", "property": "relaxed structure and ground state", "method": {"name": "rVV10", "program": "VASP 6.6.1", "in_general": "The crystal is relaxed with density functional theory in VASP, a plane-wave PAW code, using rVV10, a nonlocal van der Waals functional, with spin. DFT starts from a learned potential's guess (PET-MAD or PET-OMat) where that lies near the starting structure, and from the starting structure too where the guess goes far. A few collinear magnetic orders are tried wherever a moment survives, and the relaxation keeps the starting symmetry unless such an order lowers it. All this is at 0 K, for perfectly ordered crystals, without zero-point energy, spin–orbit coupling or a Hubbard U. VASP gives the energies, forces and stresses, and our own optimiser moves the atoms and the cell, with the stress corrected for the finite cutoff."}, "values": {"volume_Å3_per_atom": 19.17, "density_g_per_cm3": 16.53, "formation_energy_eV_per_atom": -0.539, "band_gap_eV": 0.0, "magnetic_order": "none"}, "structure": {"cell": {"a": 3.6, "c": 8.878}, "sites": [["Hf", "2a", 0, 0, 0], ["Au", "4e", 0, 0, 0.3333]], "relaxed_in": "rVV10", "starting_structure": "a calculated one from the Materials Project", "before_relaxation": {"space_group": "I4/mmm", "cell": {"a": 3.546, "c": 8.713}, "sites": [["Hf", "2a", 0, 0, 0], ["Au", "4e", 0, 0, 0.3326]]}}, "notes_on_the_results": {"notes": ["Relaxed HfAu₂: space group I4/mmm, 3 atoms in the primitive cell, 19.17 Å³ per atom, 16.53 g/cm³", "Neighbours: Hf has 10 Au (8 at 2.94 and 2 at 2.96 Å) and 4 Hf at 3.60 Å. Au has 5 Au (4 at 2.94 and 1 at 2.96 Å) and 5 Hf (4 at 2.94 and 1 at 2.96 Å).", "Formation energy: −0.539 eV per atom, from hcp Hf (space group P6_3/mmc) and fcc Au (space group Fm-3m).", "Magnetism: no moments. No lower state came from starting with parallel spins.", "Band gap (rVV10): none, so it is a metal. The density of states at the Fermi level, averaged over about 0.1 eV, is 0.60 per eV per atom."]}, "run_times": {"this_calculation": ["VASP, rVV10 single point, 3 runs (3 atoms, light settings): from 18 s (400 k-points) to 40 s (400 k-points, spin-polarised) on 16 vCPUs, summing to 87 s.", "The learned potential PET-OMat, finite-difference Hessian to precondition DFT's relaxation, 2 runs (3 atoms): 7 s each on 4 vCPUs (Intel Xeon).", "VASP, rVV10 relaxation, 2 runs (3 atoms, 3 steps): 64 s (400 k-points) and 2.9 min (1,944 k-points) on 16 vCPUs (Intel Xeon).", "VASP, rVV10 single point with band energies (3 atoms, 864 k-points, bands at 184 k-points): 54 s on 16 vCPUs (AMD EPYC).", "Together these used 1.7 vCPU-hours."]}}